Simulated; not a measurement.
{"formula": "IrGa", "space_group": "Pm-3m", "property": "surface energy and work function", "of": {"face": "(1 1 1)", "termination": "half a plane of Ga, with Ir at 0.87 Å beneath it as cut"}, "method": {"name": "r²SCAN on a slab", "program": "dft", "known_error": "In our r²SCAN tests, work functions were 0.2 eV too low on average and up to 0.7 (37 faces of 16 crystals), and five elements' mean surface energies within 21% of measurement; compounds' are untested."}, "notes": ["The surface stress is rough: in our test on one face of a metal, it went from 0.8 to 1.9 N/m with the mesh and the thickness.", "The cut leaves half of one plane on each side, and a face that ends in a whole plane can have very different values.", "The cut breaks 37.8 Ir–Ga (2.62 Å), 18.9 Ga–Ga (3.03 Å) and 18.9 Ir–Ir (3.03 Å) bonds per nm², for the two new faces together.", "The slab is bare and stoichiometric. A learned potential (PET-OMat) chose its cut and starting positions, from which r²SCAN relaxed it. A reconstruction may have been missed, and no other thickness was tried.", "The values leave out spin–orbit coupling.", "The remaining notes are on the crystal's structure and ground state.", "A real form can lie above another if it is made at high pressure or temperature. DFT can also misrank two forms, as r²SCAN puts rutile above anatase, and hcp Co above bcc."], "structure": {"cell": {"a": 3.026}, "sites": [["Ir", "1a", 0, 0, 0], ["Ga", "1b", 0.5, 0.5, 0.5]], "relaxed_in": "r²SCAN", "starting_structure": "a measured one from the Crystallography Open Database", "slab": {"atoms": 36, "thickness_A": 15.7, "surface_cell": {"a": 4.28, "b": 7.41, "gamma": 90.0}}}, "values": {"surface_energy_J_per_m2": 1.63, "work_function_eV": 4.62, "tensile_surface_stress_averaged_over_directions_N_per_m": 2.0, "outer_atoms_move_out_from_slab_middle_A": {"Ga": -0.18}}, "ground_state": {"method": "r²SCAN", "program": "dft", "energy_above_hull_meV_per_atom": 11, "magnetic_order": "none"}, "notes_on_the_results": {"notes": ["Another cut of this face gives 1.62 J/m², as the mean of its two sides.", "Another cut of this face gives 1.49 J/m².", "The remaining notes are on the crystal's structure and ground state.", "The crystal lies 11 meV per atom above another structure of this formula, one built by analogy with a form of ZrIr, in space group C2/m."]}, "run_times": {"this_property": ["The learned potential PET-OMat, first guess at the structure, which DFT may not use (2 atoms): 8 s on 4 vCPUs (Intel Xeon).", "The learned potential PET-OMat, screening and relaxations of candidate slabs, 3 runs (at most 112 atoms): from 22 s (1 face) to 46 s (7 faces) on 16 vCPUs, summing to 93 s.", "r²SCAN relaxation in a fixed cell (14 atoms, 108 k-points, cell with vacuum, 4 steps): 59 s on 4 vCPUs (Intel Xeon Platinum 8488C).", "r²SCAN relaxation in a fixed cell, 4 runs (cell with vacuum): from 18 s (20 atoms, 81 k-points, 4 steps) to 40 s (36 atoms, 45 k-points, 5 steps) on 16 vCPUs (AMD EPYC), summing to 1.9 min.", "r²SCAN single point, 5 runs: from 12 s (4 atoms, 3,718 k-points) to 59 s (4 atoms, 3,952 k-points) on 4 vCPUs, summing to 2.6 min.", "r²SCAN single point, 4 runs (cell with vacuum): from 16 s (18 atoms, 169 k-points) to 57 s (36 atoms, 104 k-points) on 16 vCPUs (AMD EPYC), summing to 2.3 min.", "Together these used 1.8 vCPU-hours.", "These runs were for 5 cuts of its faces together."]}}